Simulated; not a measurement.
{"property": "core-level binding energies and their shifts (XPS)", "surface": "bare Co(0001)", "species": "C4F6 (hexafluorobutadiene), adsorbed whole. 3 of its C are each bonded to 1 Co of the surface; 1 of its C is bonded to 2 Co of the surface.", "structure_from": "r²SCAN+rVV10 in our DFT code relaxed it, after a search with a learned potential. It's the lowest structure found in which the adsorbate stays whole, and its reactions, which may lead lower, weren't searched for. In that functional it lies at -1.68 eV from the clean slab and the free adsorbate.", "series": ["Core levels after adsorption of the fluorocarbons on bare Co(0001), changing the carbon frame", "Core levels after adsorption of C4F6 on the close-packed faces of bare metals, changing the metal", "Core levels after adsorption of C4F6 on the metals, nitrides and oxides that meet in selective deposition, changing the surface"], "slab": "The slab was cut from the bulk crystal, with 4 atomic layers. The lowest 2 are held at the bulk's places. Here its cell has 64 Co, 6 F and 4 C in all, on 0.84 nm², which makes 1.19 of the added species per nm².", "definition": "A binding energy is the energy that takes one electron out of that atom's core shell, with the other electrons relaxed and the nuclei held, as in the main line of an X-ray photoelectron spectrum (XPS). It counts from the Fermi level. For a shift from a gas, the clean face's work function is added. A shift is this line less the other, so that a positive one is a higher binding energy. Its initial-state part is the change in the depth of the shell's Kohn–Sham level without a hole, and its final-state part is the rest, which is negative where the hole is better screened. Satellites, multiplets and vibrations are left out.", "method": "Plane-wave PAW DFT in VASP 6.6.1, in r²SCAN, RPBE and PBEsol, all on that one structure, with a cutoff of 450 eV, real-space projectors, Gaussian smearing of 0.15 eV, a shifted 3×3 mesh, and the Coulomb kernel cut off across the vacuum. The PAW files are Co, F and C. Each energy is the difference of two self-consistent total energies, with and without the hole (ΔSCF). The hole is spherical and has no spin, and the rest of the core is frozen. The runs are spin-polarised, with a free moment. The electron goes to the Fermi level. Our own classical correction, for a charge and its mirror image with the calculated dipole, takes out the repulsion of the hole's periodic images. Charges are Bader's, from critic2, and count the hole's own. They're only a rough guide to a shift, since a hole makes its atom's basin swell, and the border between two atoms of one element moves easily. So a species' gain of Bader electrons overstates what the hole draws from the slab, most of all where its atom is bonded to the surface. A bond here is a distance within about 0.4 Å of the sum of two covalent radii.", "scale": "The calculation gives only differences, so each functional is made to match one measured line of each element, which no shift depends on: C 1s at 290.84 eV in CH4 gas (as given by Wang and Chong, 2025); F 1s at 694.31 eV in HF gas (as given by Beach, 1985); Co 2p3/2 at 778.06 eV from the Fermi level in CoTe₂ (as given by Shelke et al., 2025).", "known_errors": "Our lab check was on faces of metals, clean and with atoms or small molecules. r²SCAN missed 19 measured shifts of the substrate's own top atoms by 0.07 eV on average, or 20% of their mean size (RPBE by 0.06 eV and PBEsol by 0.06 eV), and by 0.1 at most, and had the right sign in 15 of the 15 of 0.2 eV or more. It missed 34 binding energies by 0.20 eV on average, or 0.05% (RPBE by 0.26 eV and PBEsol by 0.27 eV), and by 0.7 at most. In a change of those from one species or surface to another it missed by 0.29 eV, or 23% of the changes' mean size. That met our own marks. It had no case like this one, with such a species on this sort of substrate, so these values' errors may be larger. The scale of Co is set in a metallic crystal, and carries over to other materials less well. On such scales r²SCAN's binding energies of gases were off from measurements by -0.1 to +0.1 eV for Sn, -1.2 to -0.3 eV for Ti, -1.1 to -0.3 eV for Cr, +0.3 to +0.4 eV for Fe and +0.2 to +0.9 eV for Co (at most 0.3%), and no other element was tested. A distance between such a line and another element's has that error too, and shifts between like compounds should be surer. On the molecules by which we chose the PAW files, r²SCAN's shifts differed on average from those of all-electron PySCF, whose whole core relaxes, by 0.05 eV for C (1%; 10 molecules; 0.03 eV in the final-state part alone), 0.03 eV for F (3%; 8 molecules; 0.01 eV in the final-state part alone) and 0.04 eV for Co (5%; 2 molecules; 0.17 eV in the final-state part alone). In tests on Al, Cu or Ru, a line moved by 0.02 eV on average and 0.07 at most with the holes twice as far apart, at the same coverage (6 holes, in PBEsol); by 0.01 eV on average and 0.02 at most with a finer k-mesh (6 holes, in PBEsol); by 0.04 eV on average and 0.14 at most with a cutoff of 600 eV and exact projectors (6 holes, in r²SCAN). At the top of a tall species the holes' distance moved one by 0.11 eV. No thicker slab of a metal was tested. No shift of a surface species from a free molecule was checked against measurements, and such a one also has the error of the face's vacuum level. The lines are for this coverage, and include the field of the species in the other cells. In three PBEsol tests outside metals, a quarter of the coverage moved a line by 0.14 to 0.37 eV, or 14 to 27% of the species' change to the vacuum level. A line also depends on its structure: bonds 0.02 Å shorter moved one molecule's Hf 4f by 0.22 eV.", "substrate": {"about": "Its own lines are of a hole in a supercell of 36 atoms of the bulk crystal, at the slab's calculated lattice. The scales' crystals have lattices of their own, so even a pure metal's line can differ a little from the one that sets its scale.", "binding_energy_eV": {"Co 2p3/2": {"r²SCAN": 778.42, "RPBE": 778.29, "PBEsol": 778.35}}, "clean_face's_work_function_eV": {"r²SCAN": 5.01, "RPBE": 4.78, "PBEsol": 5.1}, "work_function_with_the_species_in_r²SCAN_eV": 5.24}, "lines": [{"line": "C 1s", "atom": "C1", "which_is": "C in C4F6, bonded to F and 2 C, and to 2 Co of the surface", "atoms_like_it_with_itself": 1, "bond_lengths_ang": {"F": [1.4], "C": [1.43, 1.47], "surface Co": [2.13, 2.3]}, "height_over_the_clean_face's_outermost_heavy_atom_ang": 2.0, "binding_energy_eV": {"r²SCAN": 286.4, "RPBE": 286.4, "PBEsol": 286.56}, "shifts": [{"from": "free C4F6's C bonded to 2 C and F", "eV": {"r²SCAN": -2.75, "RPBE": -2.67, "PBEsol": -2.43}, "initial-state_part_in_r²SCAN_eV": 0.75, "final-state_part_in_r²SCAN_eV": -3.5}], "in_r²SCAN": {"bader_charge_without_and_with_the_hole_e": [0.39, -0.58], "species'_gain_of_bader_electrons_with_the_hole": 0.93, "correction_for_the_hole's_images_already_included_eV": -0.01}}, {"line": "F 1s", "atom": "F2", "which_is": "F in C4F6, bonded to C", "atoms_like_it_with_itself": 6, "bond_lengths_ang": {"C": [1.35]}, "height_over_the_clean_face's_outermost_heavy_atom_ang": 2.9, "binding_energy_eV": {"r²SCAN": 686.06, "RPBE": 686.04, "PBEsol": 686.07}, "shifts": [{"from": "free C4F6's F bonded to C (the mean of 6 such atoms, at 694.42 eV in r²SCAN, which lie from 693.71 to 694.79)", "eV": {"r²SCAN": -3.35, "RPBE": -3.4, "PBEsol": -3.23}, "initial-state_part_in_r²SCAN_eV": -0.42, "final-state_part_in_r²SCAN_eV": -2.93}], "in_r²SCAN": {"bader_charge_without_and_with_the_hole_e": [-0.65, 0.02], "species'_gain_of_bader_electrons_with_the_hole": 0.79, "range_of_the_like_atoms'_initial-state_shifts_from_this_one_eV": [-0.15, 0.19], "correction_for_the_hole's_images_already_included_eV": -0.04}}, {"line": "C 1s", "atom": "C3", "which_is": "C in C4F6, bonded to 2 F and C, and to Co of the surface", "atoms_like_it_with_itself": 2, "bond_lengths_ang": {"F": [1.36, 1.37], "C": [1.47], "surface Co": [1.9]}, "height_over_the_clean_face's_outermost_heavy_atom_ang": 2.0, "binding_energy_eV": {"r²SCAN": 287.67, "RPBE": 287.66, "PBEsol": 287.8}, "shifts": [{"from": "free C4F6's C bonded to 2 F and C", "eV": {"r²SCAN": -3.41, "RPBE": -3.28, "PBEsol": -3.06}, "initial-state_part_in_r²SCAN_eV": -0.15, "final-state_part_in_r²SCAN_eV": -3.26}], "in_r²SCAN": {"bader_charge_without_and_with_the_hole_e": [1.07, 0.17], "species'_gain_of_bader_electrons_with_the_hole": 0.92, "range_of_the_like_atoms'_initial-state_shifts_from_this_one_eV": [0.0, 0.24], "correction_for_the_hole's_images_already_included_eV": -0.01}}, {"line": "C 1s", "atom": "C4", "which_is": "C in C4F6, bonded to F and 2 C, and to Co of the surface", "atoms_like_it_with_itself": 1, "bond_lengths_ang": {"F": [1.35], "C": [1.43, 1.44], "surface Co": [1.97]}, "height_over_the_clean_face's_outermost_heavy_atom_ang": 2.2, "binding_energy_eV": {"r²SCAN": 286.09, "RPBE": 286.12, "PBEsol": 286.27}, "shifts": [{"from": "free C4F6's C bonded to 2 C and F", "eV": {"r²SCAN": -3.06, "RPBE": -2.95, "PBEsol": -2.73}, "initial-state_part_in_r²SCAN_eV": 0.55, "final-state_part_in_r²SCAN_eV": -3.61}], "in_r²SCAN": {"bader_charge_without_and_with_the_hole_e": [0.5, -0.55], "species'_gain_of_bader_electrons_with_the_hole": 0.97, "correction_for_the_hole's_images_already_included_eV": 0.0}}, {"line": "Co 2p3/2", "atom": "Co5", "which_is": "surface Co bonded to 9 Co, and to 3 C of the species", "atoms_like_it_with_itself": 1, "bond_lengths_ang": {"Co": "2.47 to 2.60", "species C": [1.97, 2.02, 2.3]}, "height_over_the_clean_face's_outermost_heavy_atom_ang": 0.3, "doubt": "The atom has a moment, so its measured line is split by the hole's spin, and this is only about the mean of those parts.", "binding_energy_eV": {"r²SCAN": 778.52, "RPBE": 778.42, "PBEsol": 778.47}, "shifts": [{"from": "the substrate's own line", "eV": {"r²SCAN": 0.1, "RPBE": 0.13, "PBEsol": 0.12}, "initial-state_part_in_r²SCAN_eV": -0.08, "final-state_part_in_r²SCAN_eV": 0.18}], "in_r²SCAN": {"bader_charge_without_and_with_the_hole_e": [0.1, 0.02], "moment_without_and_with_the_hole_muB": [1.24, 0.19], "correction_for_the_hole's_images_already_included_eV": 0.0}}, {"line": "Co 2p3/2", "atom": "Co6", "which_is": "surface Co bonded to 9 Co, and to 2 C of the species", "atoms_like_it_with_itself": 1, "bond_lengths_ang": {"Co": "2.43 to 2.53", "species C": [1.9, 2.13]}, "height_over_the_clean_face's_outermost_heavy_atom_ang": 0.1, "doubt": "The atom has a moment, so its measured line is split by the hole's spin, and this is only about the mean of those parts.", "binding_energy_eV": {"r²SCAN": 778.52, "RPBE": 778.45, "PBEsol": 778.49}, "shifts": [{"from": "the substrate's own line", "eV": {"r²SCAN": 0.11, "RPBE": 0.15, "PBEsol": 0.14}, "initial-state_part_in_r²SCAN_eV": -0.16, "final-state_part_in_r²SCAN_eV": 0.27}], "in_r²SCAN": {"bader_charge_without_and_with_the_hole_e": [0.02, -0.04], "moment_without_and_with_the_hole_muB": [1.12, 0.19], "correction_for_the_hole's_images_already_included_eV": 0.0}}], "agreement_of_the_functionals": {"shifts_whose_sign_they_agree_on": 6, "shifts_whose_sign_they_disagree_on": 0, "their_mean_span": "0.21 eV, or 10% of the shifts' mean size"}, "clean_face's_top_atoms'_binding_energies_in_r²SCAN_eV": ["Co bonded to 9 Co, 0.0 Å deep: 778.28", "Co bonded to 12 Co, 1.9 Å deep: 778.47"], "structure": {"about": "In Å, with z along the outward normal. The atoms with lines are numbered, and the rest of the species and the slab's nearest atoms follow.", "cell_ang": [[9.853, 0.0, 0.0], [-4.927, 8.533, 0.0], [0.0, 0.0, 19.0]], "atoms": ["C1 0.00 0.00 0.00", "F2 2.25 -0.15 0.88", "C3 -0.12 1.47 0.04", "C4 1.20 -0.74 0.26", "Co5 1.13 -1.08 -1.68", "Co6 -0.15 1.09 -1.83", "F 2.37 -2.75 0.55", "C 1.26 -2.16 0.02", "F 0.20 -2.93 0.43", "F -1.18 -0.65 0.38", "F -1.23 1.90 0.69", "F 0.93 2.15 0.58", "Co -1.40 -1.07 -1.96", "Co -1.37 3.19 -1.99", "Co -0.16 -3.23 -1.95", "Co 1.10 3.19 -1.97", "Co 2.35 -3.21 -1.95", "Co -1.35 1.75 -3.89", "Co 1.07 1.76 -3.88", "Co 2.35 1.05 -2.01", "Co 3.59 -1.08 -2.00", "Co -2.62 1.06 -2.00", "Co -0.11 -0.38 -3.85", "Co 1.09 -2.49 -3.85", "Co 2.30 -0.38 -3.88", "Co 4.79 -4.63 -3.91", "Co -2.60 -0.36 -3.91", "Co 4.80 -3.21 -2.00", "Co -3.83 3.18 -2.00", "Co 3.55 -2.51 -3.91", "Co -3.84 -1.09 -2.00"]}, "run_times": ["the ground state of a slab in VASP, in PBEsol and then RPBE and then r²SCAN (74 atoms): 5,289 s on 16 vCPUs (Intel Xeon).", "a core hole of a slab in VASP, in PBEsol and then RPBE and then r²SCAN, 6 runs (74 atoms): 3,607 to 5,833 s each on 16 vCPUs (AMD EPYC)."]}